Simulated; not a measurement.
{"reaction": "[CuI(H₂O)₄]⁺ + I⁻ ⇌ [CuI₂(H₂O)₃] + H₂O", "what": "Binding of I⁻, to give Cu(II) with 2 × iodide, at a net charge of 0", "ligand": {"name": "iodide", "as_a_neutral_molecule": "HI", "SMILES_without_its_movable_protons,_and_with_its_donors_numbered": "[I-:1]"}, "about": "An equilibrium in water at 25 °C and infinite dilution, of the sort that decides what wet etches, cleans and polishes dissolve and keep in solution. A complex here has one central atom, and is given in its lowest form found, with whatever number of bound waters that has. Ions and ligands are crossed to fill series, so many of these species would really precipitate, polymerise or react further, or form too slowly to be seen, and none of that is considered.", "series": ["Binding of I⁻, to give M(II) with 2 × iodide, at a net charge of 0", "Binding of L, with a charge of −1, to give Cu(II) with 2 × L, at a net charge of 0", "Binding of I⁻, to give Cu(II) with n × iodide, at a net charge of +2 − n"], "method": {"solvent": "There are two models of the water, both inside a continuum. The fuller one gives each solute 12 explicit outer waters, beyond any that are bound to its centre. The other has no outer waters. The continuum has no hydrogen bonds, and hydrates small or highly charged ions too weakly, so without outer waters a reaction that neutralises charge is often too favourable by many powers of ten.", "structures": "The learned potential OrbMol-v2, with a cheap continuum and corrections from DFT, searched the number of bound waters, the donors, the protons' places, the shape and the conformation. The lowest forms were then relaxed in B3LYP-D4 by PySCF, in C-PCM water with SMD's radii, with def2-SVP on H to F, def2-TZVP on heavier atoms (less the main groups' f functions), and diffuse functions on N, chalcogens and halogens. They were ranked by their free energy in ωB97M-V, the main method, less 8 kJ/mol for each bound water, which is our estimate of its gain from outer waters. The lowest was given outer waters, as were any close second and any likely form with one or two more bound waters, which may last only among outer ones. The lowest of those was then taken, by that method and the potential's vibrations, or by DFT's own where those were in doubt. It's used in every method. The model with no outer waters uses the form from which that cluster was begun, which needn't be its own lowest. Except under its clusters, a species is described below as it is with no outer waters.", "outer_waters": "The learned potential searched about 250 arrangements of the outer waters on that form, and B3LYP-D4 relaxed the whole of the likeliest cluster in which the solute keeps its protons and ligands. Its vibrations are from one-sided differences of DFT's forces, less the potential's estimate of their anharmonic error. A solute X has the chemical potential of X(H₂O)₁₂, less that of (H₂O)₁₂ at a twelfth of the liquid's concentration. One minimum so stands for the liquid's many arrangements. Bound waters may come off as it relaxes, which leaves more than 12 outer ones, and those further ones are subtracted at water's own chemical potential. The solute's conformation isn't searched again among the waters, so it may keep an inner hydrogen bond that they would really open. A free ligand, or an ion with only water's ligands, usually has the mean of two or three independent searches. Any CCSD(T) value with outer waters is ωB97M-V's, plus what CCSD(T) changes in the reaction without them, in which each proton is for this counted as H₃O⁺ less H₂O. There is none if a species has another form among the waters.", "free_energies": "All methods share the terms for nuclear motion: a rigid rotor with B3LYP-D4's unscaled harmonic vibrations, from differences of its forces, with Grimme's free-rotor entropy for modes under about 100 cm⁻¹. Small imaginary wavenumbers, which waters' nearly free turns often give, count as real. The terms include the spin's multiplicity and the symmetry number, which for a complex and its clusters is that of its donors on the nearest ideal polyhedron, halved if it's chiral and its ligand isn't. A linear complex has the whole molecule's, if that is larger. Other forms, conformers and orbital degeneracy aren't counted. Solutes are at 1 mol/L, and water is the pure liquid.", "energies": "Final energies are single points by PySCF, in the def2-TZVPD basis with density fitting, in SMD's continuum of water at 25 °C, with SMD18's radii for Br and I and at least 2 Å for each metal. Elements past Kr have def2's scalar-relativistic core potentials, and there is no other relativity, no spin–orbit coupling and no counterpoise correction. The second continuum is C-PCM, with 1.2 times the van der Waals radii (1.32 Å for H, and at least 2.4 Å for metals) and no surface tensions. The values in a vacuum are on the same structures. There most ions with two or more negative charges don't bind their last electrons, which only the basis holds in. Open shells are unrestricted. Several fillings of the centre's open shell were tried where its levels lie close.", "water": "With outer waters, a water molecule's chemical potential is the step from (H₂O)₁₂ to (H₂O)₁₃, by the means of about 16 searches of each. Without them, it's that of one molecule in the continuum, at 55.34 mol/L.", "properties": "Charges, spins and Wiberg's bond orders are of ωB97M-V's orbitals in SMD, in intrinsic atomic orbitals that are built on the free atoms' Hartree–Fock orbitals. The frontier levels are that calculation's too, where the lowest empty one is often a diffuse state, and the dipole is about the centre of mass.", "tests": "Of 464 species that were searched again with twice the starts, 13 came out over 14 kJ/mol lower with outer waters, which is 2.5 powers of ten in a constant, and 13 as much higher. The largest fall was 25 kJ/mol. Of 925 searches of outer waters on ions that had several, 1 ended over 25 kJ/mol above their middle one, or the lower of two. Such a stray is left out, but wouldn't be noticed in a complex with a ligand, which nearly always has only one. In 189 reactions with no outer waters, ωB97M-V/def2-QZVPPD was 2.9 kJ/mol from the main method on average (4.2% of their free energies' mean size). In 189 reactions with no outer waters, ωB97M-V by Psi4 was 0.9 kJ/mol from the main method on average (1.3% of their free energies' mean size).", "runs": "The runs below include those on rival forms, whose warnings needn't apply to the forms that are used."}, "results": [{"model": "with 12 outer waters", "equation": "[CuI(H₂O)₄]⁺ + I⁻ ⇌ [CuI₂(H₂O)₃] + H₂O", "known_error": "Against 553 binding constants that were measured, or follow from measured constants, ωB97M-V's values with 12 outer waters were 2.5 powers of ten off on average (50% of their mean size), with a mean error of +1.8. The other methods' average misses were: PBE0-D3(BJ) 3.3, r²SCAN-D4 2.9, CCSD(T) 2.5 (on 131). Between like-charged cases that differ only in the ion or the ligand, the 2741 changes were off by 67% of their measured mean size, and 92% of the 1754 of a power of ten or more had the right sign. Within one oxidation state, the 2708 changes were off by 67% of their measured mean size, and 92% of the 1736 of a power of ten or more had the right sign. The check of ωB97M-V, whose marks were 2 powers of ten, 50% and 85%, was missed. For the 270 with a ligand that we class, like this one, as binding by one donor, the mean error was +0.3, with a standard deviation of 1.9. For the 47 with this case's charges, the mean error was +0.0, with a standard deviation of 2.1. For the 59 with this ion, the mean error was +2.8, with a standard deviation of 2.0. For the 4 with this ligand, the mean error was −0.8.", "scatter": "Independent searches of one solute's outer waters scatter by about 6 kJ/mol, which here is a standard deviation of about 1.5 in the value.", "log₁₀ K of binding": {"ωB97M-V": -1.6, "PBE0-D3(BJ)": -1.9, "r²SCAN-D4": -0.7}, "agreement": "The 3 methods agree in sign, and span 1.2, or 75% of ωB97M-V's value. They share the structures and the model of the water, whose errors aren't in that spread."}, {"model": "with no outer waters", "equation": "[CuI(H₂O)₄]⁺ + I⁻ ⇌ [CuI₂(H₂O)₃] + H₂O", "known_error": "Against 553 binding constants that were measured, or follow from measured constants, ωB97M-V's values with no outer waters were 9.3 powers of ten off on average (185% of their mean size), with a mean error of +9.3. The other methods' average misses were: PBE0-D3(BJ) 10.0, r²SCAN-D4 10.1, LC-ωPBE-D3(BJ) 10.4, CCSD(T) 9.1 (on 188). Between like-charged cases that differ only in the ion or the ligand, the 2741 changes were off by 121% of their measured mean size, and 93% of the 1754 of a power of ten or more had the right sign. Within one oxidation state, the 2708 changes were off by 120% of their measured mean size, and 93% of the 1736 of a power of ten or more had the right sign. The check of ωB97M-V, whose marks were 2 powers of ten, 50% and 85%, was missed. For the 270 with a ligand that we class, like this one, as binding by one donor, the mean error was +6.9, with a standard deviation of 5.1. For the 47 with this case's charges, the mean error was +7.4, with a standard deviation of 4.2. For the 59 with this ion, the mean error was +9.6, with a standard deviation of 5.4. For the 4 with this ligand, the mean error was +4.8.", "log₁₀ K of binding": {"ωB97M-V": 5.1, "PBE0-D3(BJ)": 6.4, "r²SCAN-D4": 6.8, "LC-ωPBE-D3(BJ)": 6.8}, "agreement": "The 4 methods agree in sign, and span 1.7, or 33% of ωB97M-V's value. They share the structures and the model of the water, whose errors aren't in that spread.", "in_another_continuum": {"ωB97M-V in C-PCM": 4.9}}], "free_energy's_parts_kJ_per_mol": {"ωB97M-V energy in a vacuum": -445.7, "ωB97M-V SMD solvation": 423.9, "B3LYP-D4 nuclear motion, with spin and symmetry": -7.1, "total with no outer waters": -28.9, "ωB97M-V change to the model with outer waters": 38.2, "total with 12 outer waters": 9.3}, "species": [{"species": "[CuI(H₂O)₄]⁺", "spin": "doublet", "spins_tried": ["doublet"], "ωB97M-V_⟨S²⟩": 0.754, "coordination_number": 5, "shape": "square pyramidal", "opposite_each_other": ["H₂O and H₂O", "H₂O and I"], "bonds_to_the_centre": [{"donor": "I", "B3LYP-D4_lengths_Å": [2.626], "ωB97M-V_bond_orders": [0.46]}, {"donor": "H₂O", "B3LYP-D4_lengths_Å": [2.012, 2.012, 2.083, 2.253], "ωB97M-V_bond_orders": [0.19, 0.19, 0.12, 0.07]}], "ωB97M-V_charges_e": {"Cu": 1.32, "I": -0.65, "H₂O, on average": 0.08}, "ωB97M-V_spin_on_the_centre": 0.69, "most_positive_proton": {"on": "O", "ωB97M-V_charge_e": 0.444, "B3LYP-D4_bond_length_Å": 0.974}, "ωB97M-V_levels_eV": {"highest filled": -9.128, "lowest empty": -1.661}, "ωB97M-V_dipole_D": 15.86, "ωB97M-V_SMD_solvation_energy_kJ_per_mol": -346.7, "B3LYP-D4_zero_point_energy_kJ_per_mol": 260.2, "symmetry_number": 1, "searched": {"relaxations by the learned potential": 132, "constitutions ranked by DFT": 4, "forms that DFT began to relax": 6}, "other_forms": [{"form": "[CuI(H₂O)₅]⁺", "spin": "doublet", "shape": "octahedral", "donors": {"I": 1, "H₂O": 5}, "free_energy_above_it_with_no_outer_waters_kJ_per_mol": {"ωB97M-V": 2.4, "PBE0-D3(BJ)": 4.8, "r²SCAN-D4": 2.0, "LC-ωPBE-D3(BJ)": 7.3}}, {"form": "[CuI(H₂O)₃]⁺", "spin": "doublet", "shape": "square planar", "donors": {"I": 1, "H₂O": 3}, "free_energy_above_it_with_no_outer_waters_kJ_per_mol": {"ωB97M-V": 16.2, "PBE0-D3(BJ)": 13.5, "r²SCAN-D4": 17.1, "LC-ωPBE-D3(BJ)": 11.4}}], "forms_compared_with_outer_waters": {"about": "Each is from its own search, and as DFT left it. Their free energies are by ωB97M-V and the learned potential's vibrations, and are unsure by about 10 kJ/mol. ", "forms": [{"form": "[CuI(H₂O)₄]⁺", "spin": "doublet", "shape": "square pyramidal", "donors": {"I": 1, "H₂O": 4}, "free_energy_kJ_per_mol": 0}, {"form": "[CuI(H₂O)₅]⁺", "spin": "doublet", "shape": "octahedral", "donors": {"I": 1, "H₂O": 5}, "free_energy_kJ_per_mol": 9}]}, "its_clusters_with_outer_waters": [{"hydrogen_bonds_given_to_the_outer_waters": 8, "hydrogen_bonds_taken_from_them": 2, "ωB97M-V_charge_on_them_e": 0.5, "B3LYP-D4_bonds_to_the_centre_Å": {"I": [2.679], "H₂O": [1.987, 1.989, 2.091, 2.251]}, "ωB97M-V_chemical_potential_less_that_with_no_outer_waters_kJ_per_mol": -23.6}]}, {"species": "I⁻", "spin": "singlet", "ωB97M-V_most_negative_donor's_charge_e": -1.0, "ωB97M-V_levels_eV": {"highest filled": -8.031, "lowest empty": 1.075}, "ωB97M-V_dipole_D": 0.0, "ωB97M-V_SMD_solvation_energy_kJ_per_mol": -234.9, "B3LYP-D4_zero_point_energy_kJ_per_mol": 0.0, "symmetry_number": 1, "its_clusters_with_outer_waters": [{"hydrogen_bonds_given_to_the_outer_waters": 0, "hydrogen_bonds_taken_from_them": 4, "ωB97M-V_charge_on_them_e": -0.2, "ωB97M-V_chemical_potential_less_that_with_no_outer_waters_kJ_per_mol": -5.4}, {"hydrogen_bonds_given_to_the_outer_waters": 0, "hydrogen_bonds_taken_from_them": 5, "ωB97M-V_charge_on_them_e": -0.24, "ωB97M-V_chemical_potential_less_that_with_no_outer_waters_kJ_per_mol": -13.8}, {"hydrogen_bonds_given_to_the_outer_waters": 0, "hydrogen_bonds_taken_from_them": 4, "ωB97M-V_charge_on_them_e": -0.22, "ωB97M-V_chemical_potential_less_that_with_no_outer_waters_kJ_per_mol": -7.8}]}, {"species": "[CuI₂(H₂O)₃]", "spin": "doublet", "spins_tried": ["doublet"], "ωB97M-V_⟨S²⟩": 0.756, "coordination_number": 5, "shape": "square pyramidal", "opposite_each_other": ["H₂O and I", "H₂O and I"], "bonds_to_the_centre": [{"donor": "I", "B3LYP-D4_lengths_Å": [2.629, 2.63], "ωB97M-V_bond_orders": [0.46, 0.46]}, {"donor": "H₂O", "B3LYP-D4_lengths_Å": [2.109, 2.111, 2.303], "ωB97M-V_bond_orders": [0.12, 0.12, 0.06]}], "ωB97M-V_charges_e": {"Cu": 1.1, "I, on average": -0.64, "H₂O, on average": 0.06}, "ωB97M-V_spin_on_the_centre": 0.54, "most_positive_proton": {"on": "O", "ωB97M-V_charge_e": 0.434, "B3LYP-D4_bond_length_Å": 0.972}, "ωB97M-V_levels_eV": {"highest filled": -8.371, "lowest empty": -1.778}, "ωB97M-V_dipole_D": 14.19, "ωB97M-V_SMD_solvation_energy_kJ_per_mol": -126.8, "B3LYP-D4_zero_point_energy_kJ_per_mol": 194.3, "symmetry_number": 1, "searched": {"relaxations by the learned potential": 132, "constitutions ranked by DFT": 8, "forms that DFT began to relax": 6}, "other_forms": [{"form": "[CuI₂(H₂O)₄]", "spin": "doublet", "shape": "octahedral", "donors": {"I": 2, "H₂O": 4}, "free_energy_above_it_with_no_outer_waters_kJ_per_mol": {"ωB97M-V": 10.1, "PBE0-D3(BJ)": 12.4, "r²SCAN-D4": 10.3, "LC-ωPBE-D3(BJ)": 14.9}}, {"form": "[CuI₂(H₂O)₂]", "spin": "doublet", "shape": "square planar", "donors": {"I": 2, "H₂O": 2}, "free_energy_above_it_with_no_outer_waters_kJ_per_mol": {"ωB97M-V": 2.3, "PBE0-D3(BJ)": -0.3, "r²SCAN-D4": 2.5, "LC-ωPBE-D3(BJ)": -1.9}}], "B3LYP-D4_harmonic_wavenumbers_cm⁻¹": "27 63 71 82 97 111 115 133 143 162 183 189 199 273 307 382 434 452 473 571 612 1571 1579 1588 3729 3729 3756 3807 3808 3832", "B3LYP-D4_atoms_Å": "Cu 0.000 0.000 0.000; I 1.274 0.903 -2.115; I -2.353 0.926 -0.720; O -0.926 -1.169 1.493; O 0.662 1.496 1.621; O 1.638 -1.252 0.441; H -0.432 -1.171 2.331; H -0.086 2.042 1.914; H 2.461 -0.961 0.013; H 1.842 -1.297 1.391; H 1.300 2.134 1.264; H -1.814 -0.843 1.719", "forms_compared_with_outer_waters": {"about": "Each is from its own search, and as DFT left it. Their free energies are by ωB97M-V and the learned potential's vibrations, and are unsure by about 10 kJ/mol. ", "forms": [{"form": "[CuI₂(H₂O)₃]", "spin": "doublet", "shape": "square pyramidal", "donors": {"I": 2, "H₂O": 3}, "free_energy_kJ_per_mol": 0}, {"form": "[CuI₂(H₂O)₄]", "spin": "doublet", "shape": "octahedral", "donors": {"I": 2, "H₂O": 4}, "free_energy_kJ_per_mol": 14}]}, "its_clusters_with_outer_waters": [{"hydrogen_bonds_given_to_the_outer_waters": 6, "hydrogen_bonds_taken_from_them": 4, "ωB97M-V_charge_on_them_e": 0.27, "B3LYP-D4_bonds_to_the_centre_Å": {"I": [2.667, 2.673], "H₂O": [2.053, 2.077, 2.312]}, "ωB97M-V_chemical_potential_less_that_with_no_outer_waters_kJ_per_mol": -3.5}], "the_first_cluster's_B3LYP-D4_atoms_Å": "Cu 0.000 0.000 0.000; I 1.156 1.383 -1.974; I -2.439 0.828 -0.690; O -0.847 -1.588 1.036; O 0.316 1.175 1.966; O 1.799 -0.917 0.370; H -0.184 -2.147 1.509; H -0.511 1.595 2.295; H 2.629 -0.530 -0.002; H 1.940 -0.923 1.341; H 0.968 1.892 1.783; H -1.464 -1.274 1.748; O -2.992 3.911 4.491; H -2.847 4.814 4.166; H -3.941 3.873 4.690; O -2.189 1.981 2.727; H -2.503 2.697 3.333; H -2.623 2.127 1.870; O 4.502 -4.374 0.033; H 3.508 -4.346 0.051; H 4.779 -4.113 0.924; O 4.755 -2.365 -1.756; H 4.775 -3.117 -1.105; H 5.495 -2.509 -2.366; O 1.788 -4.169 -0.107; H 1.510 -3.722 0.719; H 1.743 -3.492 -0.819; O 4.252 -0.047 -0.460; H 4.122 0.646 -1.128; H 4.542 -0.854 -0.958; O 2.049 -0.618 3.151; H 2.894 -0.148 2.971; H 1.351 0.048 2.948; O -2.390 -0.738 3.099; H -2.396 0.247 3.040; H -3.320 -1.001 3.027; O 1.028 -3.087 2.409; H 0.702 -3.648 3.129; H 1.485 -2.326 2.834; O 2.408 2.815 1.288; H 2.362 2.658 0.329; H 3.101 2.192 1.608; O 2.026 -2.464 -2.377; H 3.001 -2.388 -2.271; H 1.703 -1.553 -2.281; O 4.201 0.842 2.137; H 5.066 1.059 2.516; H 4.379 0.467 1.243"}], "run_times": ["a search by a learned potential (OrbMol-v2, with a cheap continuum), with single points and forces by B3LYP-D4 in C-PCM water in PySCF, 2 runs (15 to 17 atoms): 197 to 215 s each on 8 vCPUs (AMD EPYC, Intel Xeon).", "relaxation of the likeliest forms by B3LYP-D4 in C-PCM water, in PySCF, 2 runs (15 to 17 atoms): 661 to 890 s each on 8 vCPUs (AMD EPYC, Intel Xeon).", "a search by a learned potential (OrbMol-v2, with a cheap continuum), with single points by B3LYP-D4 in C-PCM water in PySCF (3 atoms): 18 s on 8 vCPUs (AMD EPYC).", "relaxation of the likeliest forms by B3LYP-D4 in C-PCM water, in PySCF (3 atoms): 17 s on 4 vCPUs (AMD EPYC).", "vibrations by B3LYP-D4 in C-PCM water, in PySCF (3 atoms): 5 s on 4 vCPUs (AMD EPYC).", "def2-TZVPD single points in PySCF, in four functionals in SMD water, and in ωB97M-V also in C-PCM and a vacuum, 10 runs (1 to 17 atoms): 9 to 762 s each on 4 vCPUs (AMD EPYC, Intel Xeon).", "vibrations by B3LYP-D4 in C-PCM water, in PySCF, 6 runs (9 to 17 atoms): 103 to 353 s each on 16 vCPUs (AMD EPYC, Intel Xeon).", "a search of outer waters by a learned potential (OrbMol-v2, with a cheap continuum), 7 runs (37 to 53 atoms): 407 to 1,139 s each on 32 vCPUs (AMD EPYC, Intel Xeon).", "relaxation with outer waters by B3LYP-D4 in C-PCM water, in PySCF, 7 runs (37 to 53 atoms): 264 to 2,362 s each on 16 vCPUs (AMD EPYC, Intel Xeon).", "def2-TZVPD single points in PySCF, in three functionals in SMD water, 4 runs (48 to 53 atoms): 1,472 to 2,825 s each on 16 vCPUs (AMD EPYC, Intel Xeon).", "vibrations with outer waters by B3LYP-D4 in C-PCM water, in PySCF, 9 runs (37 to 50 atoms): 628 to 2,539 s each on 32 vCPUs (AMD EPYC, Intel Xeon).", "single point by B3LYP-D4 in C-PCM water, in PySCF (1 atoms): 11 s on 4 vCPUs (Intel Xeon).", "def2-TZVPD single points in PySCF, in three functionals in SMD water, 3 runs (37 atoms): 615 to 781 s each on 8 vCPUs (AMD EPYC)."]}